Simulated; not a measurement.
{"conductor": "NiSi (MnP type)", "space_group": "Pnma (62)", "shape": "a free-standing (001) film with both faces ending in Si that, as cut, lies 0.59 Å above the next layer, of Ni", "atoms_in_the_bare_cut's_repeat": "Ni8Si8", "cover_on_the_upper_face": "F", "nominal_thickness_nm_at_r²SCAN's_lattice": 1.11, "series": ["The (001) films of NiSi (MnP type) with both faces ending in Si that, as cut, lies 0.59 Å above the next layer, of Ni, with F on the upper face", "Covers on the 1.11 nm (001) film of NiSi (MnP type) with both faces ending in Si that, as cut, lies 0.59 Å above the next layer, of Ni"], "about": "The ballistic conductance counts the channels that are open along the current, with the atoms at rest. It's the most that this perfect periodic structure could pass, with ideal contacts, and isn't a resistivity: a real line conducts far less once it's longer than a mean free path, and roughness can scatter its surface's states most.", "method": "Plane-wave PAW DFT in VASP, in r²SCAN, PBEsol and RPBE, at 450 eV, with the datasets F, Si and Ni, about 13 Å of vacuum and no dipole correction. The structure is r²SCAN's, and in PBEsol and RPBE it's scaled evenly to that method's own bulk volume, without being relaxed again. The self-consistent run, which gives the work function, has a Gaussian smearing of 0.06 eV, and k-points that span 60 Å or more. In its fixed potential we took the bands and their slopes at 1062 k-points in r²SCAN, on a mesh that is 3 times as fine near the Fermi level. Our own script then continued each level linearly across its cell of that mesh, found the chemical potential at 300 K, and averaged the number of open channels over the electrons' energies. The bulk's values are calculated likewise, along the same direction. The nominal thickness is that of a layer that holds the conductor's atoms at the bulk's mean volume for an atom. The adsorption energy is over the bare film and half of a molecule of F2, at 0 K and with no zero-point energy, so a negative one binds. 1 fΩ m² is 10⁻¹⁵ Ω m², and one quantum is 77.5 µS.", "structure_found_by": "It's a flat cut through the crystal. It keeps r²SCAN's bulk lattice along its plane, in the shortest repeat. PBEsol relaxed all its atoms, both as cut and from a shaken start with no symmetry. The shaken one ended no lower, to within 6 meV, so r²SCAN then relaxed the other. Longer repeats and other packings weren't searched, so it needn't be the lowest form, and a real film might reconstruct or break up. One F atom in each repeat was then set on the upper face at 6 places in turn, and the whole film was shaken and relaxed in PBEsol. Those ended up to 0.00 eV apart, and r²SCAN relaxed the lowest, in any symmetry that it nearly had and that cost it no energy. Other coverages, other orders and starts beneath the face weren't tried. The cover has one atom in each repeat of the bare film, or 5.9 per nm². It's perfectly ordered, so it changes the bands but scatters nothing. Its atoms lie 3.3 Å apart, in rows that are 5.1 Å apart and run at 0° to [010] and 90° to [100]. r²SCAN's relaxation has 0.1 eV of smearing, and k-points that span 40 Å or more. With those it also tried a start with parallel moments and one with mixed signs. No moment of 0.1 μB stayed that lowers the cell by 3 meV, so the final runs start with no spin.", "tests": "Our sums gave free electrons' exact conductance within 1% in one, two and three dimensions, but they can miscount at a node or a small gap, usually upwards, unless the mesh there is very fine. Several metals' bulk conductances are within about 1% of those that a second code, our DFT code, gave by another method, and CoSi's and CuAl2's within 3%. A finer mesh moved most tested bulks' by at most about 1%. In seven films, of Cu, Ru, Mo, NiAl, MoP, CoSi and NbAs, a cutoff of 600 eV, 5 Å more vacuum, denser k-points or a finer mesh for the bands moved r²SCAN's conductance by at most 1.1%, its excess energy by 0.4% and its work function by 0.03 eV (0.7%). ", "lab_check": "The conductance hasn't been checked against measurements. The work functions missed our check, on 24 clean faces of ten elements, in films of 1.5 nm or more, against Derry, Kern and Worth's recommended values (as arXiv:1902.07811 quotes them). On average r²SCAN's were 0.28 eV (5.9%) off, PBEsol's 0.20 eV (4.2%) and RPBE's 0.41 eV (8.7%), mostly too low, where our mark was 5%. Their changes between faces were 38 to 43% off, against a mark of 35%, though about 89% had the right sign.", "results": {"r²SCAN": {"ballistic_conductance_along": {"[010]": {"in_quanta_of_2e2_over_h_per_nm_of_width": 8.28, "per_area_of_the_cross_section_per_fOhm_m2": 0.576, "the_bulk's_per_fOhm_m2": 0.566, "over_the_bulk's": 1.02, "over_the_bare_film's": 1.08, "quanta_with_the_chemical_potential_shifted_by_eV": {"-0.2": 7.5, "-0.1": 8.12, "+0.1": 7.83, "+0.2": 7.43}, "conductivity_over_the_bulk's_if_all_states_had_one_lifetime": 0.824}, "[100]": {"in_quanta_of_2e2_over_h_per_nm_of_width": 6.76, "per_area_of_the_cross_section_per_fOhm_m2": 0.47, "the_bulk's_per_fOhm_m2": 0.647, "over_the_bulk's": 0.726, "over_the_bare_film's": 1.06, "quanta_with_the_chemical_potential_shifted_by_eV": {"-0.2": 5.45, "-0.1": 6.07, "+0.1": 6.8, "+0.2": 6.6}, "conductivity_over_the_bulk's_if_all_states_had_one_lifetime": 0.453}}, "density_of_states_at_the_chemical_potential_per_eV_and_atom_of_the_conductor": 0.393, "the_bulk's_density_of_states": 0.248, "mean_of_the_two_faces'_work_functions_eV": 5.11, "adsorption_energy_eV_per_atom": -4.66}, "PBEsol": {"lengths_scaled_by": 0.9976, "ballistic_conductance_along": {"[010]": {"in_quanta_of_2e2_over_h_per_nm_of_width": 8.39, "per_area_of_the_cross_section_per_fOhm_m2": 0.585, "the_bulk's_per_fOhm_m2": 0.577, "over_the_bulk's": 1.01, "over_the_bare_film's": 1.06, "quanta_with_the_chemical_potential_shifted_by_eV": {"-0.2": 7.59, "-0.1": 8.27, "+0.1": 7.9, "+0.2": 7.36}, "conductivity_over_the_bulk's_if_all_states_had_one_lifetime": 0.822}, "[100]": {"in_quanta_of_2e2_over_h_per_nm_of_width": 6.78, "per_area_of_the_cross_section_per_fOhm_m2": 0.473, "the_bulk's_per_fOhm_m2": 0.654, "over_the_bulk's": 0.723, "over_the_bare_film's": 1.09, "quanta_with_the_chemical_potential_shifted_by_eV": {"-0.2": 5.51, "-0.1": 6.12, "+0.1": 6.79, "+0.2": 6.55}, "conductivity_over_the_bulk's_if_all_states_had_one_lifetime": 0.449}}, "density_of_states_at_the_chemical_potential_per_eV_and_atom_of_the_conductor": 0.413, "the_bulk's_density_of_states": 0.258, "mean_of_the_two_faces'_work_functions_eV": 5.11, "adsorption_energy_eV_per_atom": -4.42}, "RPBE": {"lengths_scaled_by": 1.0158, "ballistic_conductance_along": {"[010]": {"in_quanta_of_2e2_over_h_per_nm_of_width": 8.35, "per_area_of_the_cross_section_per_fOhm_m2": 0.571, "the_bulk's_per_fOhm_m2": 0.563, "over_the_bulk's": 1.01, "over_the_bare_film's": 1.06, "quanta_with_the_chemical_potential_shifted_by_eV": {"-0.2": 7.74, "-0.1": 8.16, "+0.1": 7.84, "+0.2": 7.53}, "conductivity_over_the_bulk's_if_all_states_had_one_lifetime": 0.84}, "[100]": {"in_quanta_of_2e2_over_h_per_nm_of_width": 6.55, "per_area_of_the_cross_section_per_fOhm_m2": 0.449, "the_bulk's_per_fOhm_m2": 0.637, "over_the_bulk's": 0.704, "over_the_bare_film's": 1.1, "quanta_with_the_chemical_potential_shifted_by_eV": {"-0.2": 5.43, "-0.1": 5.99, "+0.1": 6.62, "+0.2": 6.47}, "conductivity_over_the_bulk's_if_all_states_had_one_lifetime": 0.449}}, "density_of_states_at_the_chemical_potential_per_eV_and_atom_of_the_conductor": 0.42, "the_bulk's_density_of_states": 0.276, "mean_of_the_two_faces'_work_functions_eV": 5.01, "adsorption_energy_eV_per_atom": -4.24}}, "agreement_on_the_conductance_per_area": {"[010]": {"range_across_methods_as_percent_of_their_mean": 2, "it_is": "within 3% of the bulk's in at least one method"}, "[100]": {"range_across_methods_as_percent_of_their_mean": 5, "it_is": "below the bulk's in every method"}}, "inside_the_film": {"about": "In r²SCAN. The shares of the conductance along [010] weigh each state by its projections on the atoms' spheres, which favour d orbitals.", "layers": 16, "spacings_of_the_top_layers_in_the_bulk_and_here_A": [[0.588, 0.634], [0.681, 0.606], [0.588, 0.44]], "the_cover": {"atoms_per_nm2": 5.9, "height_over_the_conductor's_highest_atom_A": 1.57, "bonds_within_1.25_times_its_shortest_A": {"Si": [1.61]}, "percent_of_the_conductance": 0.8}, "percent_of_the_conductance_by_layer_from_the_top": [["Si", 2.4], ["Ni", 11.5], ["Ni", 8.0], ["Si", 2.2], ["Si", 2.3], ["Ni", 9.1], ["Ni", 9.0], ["Si", 2.3], ["Si", 2.1], ["Ni", 9.3], ["Ni", 9.4], ["Si", 2.2], ["Si", 2.4], ["Ni", 9.6], ["Ni", 12.6], ["Si", 4.9]]}, "structure_in_r²SCAN": {"repeat_A": [[3.3378, 0.0, 0.0], [0.0, 5.1166, 0.0]], "currents'_directions": {"[010]": [1.0, 0.0, 0.0], "[100]": [0.0, -1.0, 0.0]}, "atoms_A": [["Si", 4.151, -1.009, 7.629], ["Ni", 2.482, -2.494, 8.051], ["Ni", 2.482, 0.01, 8.681], ["Si", 4.151, -3.539, 9.166], ["Si", 2.482, -1.672, 10.194], ["Ni", 4.151, -0.087, 10.746], ["Ni", 4.151, -2.66, 11.42], ["Si", 2.482, -4.261, 12.02], ["Si", 4.151, -0.979, 12.937], ["Ni", 2.482, -2.584, 13.548], ["Ni", 2.482, -0.042, 14.189], ["Si", 4.151, -3.576, 14.744], ["Si", 2.482, -1.68, 15.824], ["Ni", 4.151, -0.128, 16.265], ["Ni", 4.151, -2.798, 16.871], ["Si", 2.482, -4.363, 17.505], ["F", 2.482, 5.548, 19.078]]}, "run_times": ["r²SCAN relaxation of a bulk crystal, in VASP, 2 runs (8 atoms): 88 to 351 s each on 16 vCPUs (AMD EPYC).", "r²SCAN bands of a bulk crystal, in VASP (8 atoms): 718 s on 32 vCPUs (AMD EPYC).", "PBEsol relaxation of a bulk crystal, in VASP, which ended unfinished (8 atoms): 273 s on 16 vCPUs (AMD EPYC).", "PBEsol relaxation of a bulk crystal, in VASP (8 atoms): 122 s on 16 vCPUs (AMD EPYC).", "PBEsol bands of a bulk crystal, in VASP (8 atoms): 364 s on 32 vCPUs (AMD EPYC).", "RPBE relaxation of a bulk crystal, in VASP, which ended unfinished (8 atoms): 314 s on 16 vCPUs (AMD EPYC).", "RPBE relaxation of a bulk crystal, in VASP (8 atoms): 87 s on 16 vCPUs (AMD EPYC).", "RPBE bands of a bulk crystal, in VASP (8 atoms): 421 s on 32 vCPUs (AMD EPYC).", "PBEsol relaxation of a film, in VASP, 9 runs (16 to 17 atoms): 103 to 1,674 s each on 16 vCPUs (AMD EPYC, Intel Xeon).", "r²SCAN relaxation of a film, in VASP, 2 runs (16 to 17 atoms): 546 to 1,160 s each on 16 vCPUs (AMD EPYC, Intel Xeon).", "r²SCAN single point of a film, in VASP, 5 runs (16 to 17 atoms): 419 to 922 s each on 16 vCPUs (AMD EPYC, Intel Xeon).", "r²SCAN bands of a film, in VASP, 2 runs (16 to 17 atoms): 8,992 to 9,844 s each on 16 vCPUs (AMD EPYC).", "r²SCAN single point of a bulk crystal, in VASP (8 atoms): 356 s on 16 vCPUs (Intel Xeon).", "PBEsol bands of a film, in VASP, 2 runs (16 to 17 atoms): 4,766 to 4,911 s each on 16 vCPUs (AMD EPYC, Intel Xeon).", "PBEsol single point of a bulk crystal, in VASP (8 atoms): 287 s on 16 vCPUs (Intel Xeon).", "RPBE bands of a film, in VASP, 2 runs (16 to 17 atoms): 3,750 to 4,021 s each on 16 vCPUs (AMD EPYC, Intel Xeon).", "RPBE single point of a bulk crystal, in VASP (8 atoms): 151 s on 16 vCPUs (AMD EPYC).", "PBEsol relaxation of a film, in VASP, which ended unfinished, 5 runs (17 atoms): 2,030 to 3,921 s each on 16 vCPUs (AMD EPYC, Intel Xeon).", "r²SCAN relaxation of a molecule, in VASP, 2 runs (2 atoms): 22 to 31 s each on 16 vCPUs (AMD EPYC).", "r²SCAN single point of a molecule, in VASP (2 atoms): 42 s on 16 vCPUs (AMD EPYC).", "PBEsol single point of a film, in VASP (16 atoms): 178 s on 16 vCPUs (AMD EPYC).", "PBEsol relaxation of a molecule, in VASP, 2 runs (2 atoms): 6 to 47 s each on 16 vCPUs (AMD EPYC).", "PBEsol single point of a molecule, in VASP (2 atoms): 12 s on 16 vCPUs (AMD EPYC).", "RPBE single point of a film, in VASP (16 atoms): 309 s on 16 vCPUs (AMD EPYC).", "RPBE relaxation of a molecule, in VASP, 2 runs (2 atoms): 8 to 17 s each on 16 vCPUs (AMD EPYC).", "RPBE single point of a molecule, in VASP (2 atoms): 12 s on 16 vCPUs (AMD EPYC)."]}